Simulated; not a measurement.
{"formula": "KBiCu2S3", "space_group": "P-1", "property": "relaxed structure and formation energy", "method": {"name": "r²SCAN", "program": "dft", "known_error": "On compounds other than oxides and halides in our tests, it missed measured formation enthalpies by 0.06 eV per atom and volumes by 1.6% on average. Its competing phases and elements may have used any of our builds. Put on one zero, their energies agreed within 0.13 meV per atom in nine of ten, but about one magnetic run in fifty ended in another state."}, "notes": ["The values with spin–orbit coupling rest on a further run, with no atom moved. All the others leave it out. In our tests on four compounds of Pb, formation energies lay 0.12 eV per atom below measured enthalpies on average without the coupling, and 0.03 below with it.", "The hull is built from a list of measured and predicted phases of these elements, in the same method. Most of those were relaxed by a learned potential and then loosely by DFT, which in a few left the potential's cell as it was.", "In our tests the cohesive energies of 22 transition metals missed by 0.4 eV per atom on average, and a compound carries its elements' errors in proportion.", "Without spin–orbit coupling, which lowers free atoms of Tl, Pb, Bi and Po, the cohesive energy is too high.", "A label such as K1 counts that element's sites, in the structure's order.", "The formation energy is relative to bcc K, rhombohedral Bi, fcc Cu and orthorhombic S₈.", "Our list of phases has no other structure of this formula, so none was compared.", "r²SCAN puts Cu's and Ag's filled d levels too high, so such a compound's gap is typically 0.6 to 1.1 eV too narrow, and can close.", "With spin–orbit coupling a gap in r²SCAN is usually too narrow, so it needn't be nearer the real one than the gap without."], "caution": "Some of these results are doubtful; see the notes after them.", "structure": {"cell": {"a": 6.469, "b": 9.231, "c": 10.506, "alpha": 89.94, "beta": 90.67, "gamma": 90.91}, "sites": [["K", "2i", 0.1971, 0.4237, 0.1351], ["K", "2i", 0.298, 0.5663, 0.6255], ["Bi", "2i", 0.0328, 0.8164, 0.3519], ["Bi", "2i", 0.4678, 0.96, 0.8476], ["Cu", "2i", 0.0081, 0.8704, 0.6731], ["Cu", "2i", 0.0773, 0.8383, 0.0418], ["Cu", "2i", 0.4226, 0.1613, 0.5338], ["Cu", "2i", 0.4769, 0.2786, 0.8649], ["S", "2i", 0.1282, 0.0687, 0.1382], ["S", "2i", 0.1344, 0.3163, 0.8423], ["S", "2i", 0.1569, 0.2967, 0.4477], ["S", "2i", 0.3394, 0.9273, 0.6158], ["S", "2i", 0.3463, 0.714, 0.9484], ["S", "2i", 0.385, 0.6874, 0.3298]], "relaxed_in": "r²SCAN", "before_relaxation": {"source": "a calculated one from the Materials Project", "space_group": "P-1", "cell": {"a": 6.545, "b": 9.322, "c": 10.739, "alpha": 90.64, "beta": 90.63, "gamma": 90.76}, "sites": [["K", "2i", 0.2014, 0.4295, 0.1274], ["K", "2i", 0.2912, 0.5654, 0.6254], ["Bi", "2i", 0.0353, 0.8218, 0.3474], ["Bi", "2i", 0.4738, 0.9564, 0.8494], ["Cu", "2i", 0.0064, 0.8733, 0.6703], ["Cu", "2i", 0.0724, 0.8469, 0.0448], ["Cu", "2i", 0.4291, 0.1475, 0.5399], ["Cu", "2i", 0.4823, 0.2697, 0.8584], ["S", "2i", 0.1241, 0.0766, 0.1392], ["S", "2i", 0.1391, 0.3079, 0.8442], ["S", "2i", 0.1588, 0.2817, 0.4573], ["S", "2i", 0.3418, 0.9208, 0.6214], ["S", "2i", 0.3429, 0.7191, 0.9579], ["S", "2i", 0.3862, 0.6888, 0.3323]]}}, "values": {"formation_energy_eV_per_atom": -0.593, "energy_above_hull_meV_per_atom": 35, "cohesive_energy_eV_per_atom": 3.42, "band_gap_eV": 0.81, "gap_is_direct": true, "least_direct_gap_eV": 0.81, "density_g_per_cm3": 4.99, "volume_Å3_per_atom": 22.4, "magnetic_order": "none", "formation_energy_with_spin_orbit_eV_per_atom": -0.56, "band_gap_with_spin_orbit_eV": 0.65, "least_direct_gap_with_spin_orbit_eV": 0.65, "dimensions_of_bonding": 3, "is_polar": false, "nearest_neighbours_Å": {"Cu–S": 2.25, "Bi–S": 2.58, "K–S": 3.17}, "neighbours": {"K1": "8 S at 3.25 to 3.81 Å and 4 Cu at 3.44 to 3.65 Å", "K2": "8 S at 3.17 to 3.81 Å and 2 Cu at 3.44 and 3.51 Å", "Bi1": "4 S (2 at 2.60, 1 at 2.65 and 1 at 3.29 Å) and 3 Cu (1 at 2.92, 1 at 3.20 and 1 at 3.28 Å) [BiS₄, with angles of 83 to 155°; 1 more S at 3.42 Å]", "Bi2": "3 S (1 at 2.58, 1 at 2.62 and 1 at 2.63 Å), 1 Cu at 2.95 Å and 1 Bi at 3.31 Å [BiS₃, with angles of 100, 101 and 110°]", "Cu1 and Cu4": "3 S at 2.25 to 2.29 Å and 1 Bi at 2.92 to 2.95 Å [CuS₃Bi, with angles of 78 to 126°]", "Cu2": "4 S at 2.32 to 2.46 Å [CuS₄ tetrahedron, angles 95 to 122°]", "Cu3": "4 S at 2.32 to 2.38 Å and 1 Bi at 3.20 Å [CuS₄ tetrahedron, angles 94 to 118°]", "S1": "3 Cu (1 at 2.25, 1 at 2.37 and 1 at 2.46 Å), 2 Bi at 2.63 and 3.29 Å and 1 K at 3.30 Å", "S2 and S6": "2 Cu at 2.26 to 2.34 Å (105 to 115° apart), 1 Bi at 2.60 Å and 3 K at 3.17 to 3.41 Å", "S3 and S5": "2 Cu at 2.25 to 2.33 Å (90 to 101° apart), 1 Bi at 2.62 to 2.65 Å and 4 K at 3.23 to 3.81 Å", "S4": "3 Cu (1 at 2.29, 1 at 2.37 and 1 at 2.38 Å), 1 Bi at 2.58 Å and 1 K at 3.34 Å"}, "shortest_distances_of_other_pairs_Å": {"Cu–Cu": 3.24, "K–K": 3.94}, "lowest_mixture_of_other_formulas": [{"formula": "KBiS2", "space_group": "R-3m", "share_of_atoms": 0.571, "formation_energy_eV_per_atom": -0.932, "structure_is_from": "the Materials Project"}, {"formula": "Cu3S2", "space_group": "P-42_1m", "share_of_atoms": 0.357, "formation_energy_eV_per_atom": -0.267, "structure_is_by_analogy": true}, {"formula": "Cu", "share_of_atoms": 0.071}], "energy_above_that_mixture_meV_per_atom": 35}, "notes_on_the_results": {"notes": ["DFT reaches this structure both by itself and after a learned potential has taken the relaxation's first steps. No distortion of lower symmetry was looked for, except any that an order of spins or orbitals brings, so the crystal may be unstable against one.", "Through its 4 S, Bi1 shares an edge with 1 Cu, and corners with 1 Bi (Bi–S–Bi 94°) and 7 Cu. Through its 3 S, Bi2 shares corners with 1 Bi (Bi–S–Bi 94°) and 8 Cu. Through its 3 to 4 S, each Cu shares edges with 0 to 1 Bi and 0 to 1 Cu, and corners with 3 to 4 Bi and 3 to 5 Cu (Cu–S–Cu 90 to 136°). That count leaves out K.", "The relaxed crystal is itself among the listed phases, one from the Materials Project, and the Materials Project or the COD lists a sample in its space group.", "No moments survive from a start with parallel spins.", "The band gap is direct, at Γ.", "Spin–orbit coupling changes the gap by at most a third, and on average narrows the direct gaps by under a third of the least one, so the bands are taken not to be inverted by it. Its band edges weren't searched for again with spin–orbit coupling, so its gap with that may be too wide."]}, "run_times": {"relaxation_and_ground_state": ["The learned potential PET-MAD, first guess at the structure, which DFT may not use (28 atoms): 16 s on 4 vCPUs (AMD EPYC).", "r²SCAN single point, 5 runs (28 atoms): from 13 s (18 k-points, spin-polarised) to 29 s (64 k-points) on 16 vCPUs (AMD EPYC), summing to 99 s.", "r²SCAN single point (28 atoms, 60 k-points): 57 s on 4 vCPUs (AMD EPYC).", "r²SCAN relaxation (28 atoms, 36 k-points, 6 steps): 4 s on one H100 GPU.", "r²SCAN relaxation (28 atoms, 18 k-points, 7 steps): 50 s on 4 vCPUs (AMD EPYC 9R45).", "r²SCAN single point with band energies (28 atoms, 40 k-points, bands at 124 k-points): 4 s on one H100 GPU.", "r²SCAN single point with band energies (28 atoms, 40 k-points, bands at 7 k-points): 57 s on 4 vCPUs (Intel Xeon 6975P-C).", "r²SCAN+SOC single point with band energies (28 atoms, 24 k-points, bands at 14 k-points): 55 s on 16 vCPUs (AMD EPYC).", "Together these used 53 vCPU-minutes and 8 s of an H100."]}}